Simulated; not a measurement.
{"property": "hyperfine couplings of a paramagnetic defect, as ESR and ENDOR would see them", "host": "α-Al₂O₃", "formula": "Al2O3", "defect": "C on a site of Al next to F on a site of O", "symbol": "C_Al–F_O", "charge": 3, "spin_S": "1/2", "method": "Every coupling is calculated by DFT, and not measured, in the plane-wave PAW program VASP 6.6.1 (a patched build), with the tensors as in Szász, Hornos, Marsman and Gali (Phys. Rev. B 88, 075202). Each is under its method's name: the screened hybrid HSE06; DD-PBE0, an unscreened hybrid with a share of 1/ε∞ = 0.322 of exact exchange (with ε∞ from r²SCAN in our DFT code); the meta-GGA r²SCAN; or the GGA PBEsol. With less exact exchange a trapped carrier tends to spread further. The cell has 190 sites, on r²SCAN's lattice from our DFT code, with the Γ point alone, a cutoff of 400 eV and the PAW files Al_GW, C, F and O. The starting structure and the spin came from an earlier search over sites, shapes and spins, in r²SCAN and HSE06 in our DFT code. HSE06 relaxed it at that spin, aiming at forces under 0.05 eV/Å. Each method was then made self-consistent at that one structure and spin, from HSE06's orbitals. The contact term includes VASP's perturbative term for the core's polarisation at C, F and O, which VASP finds with a GGA's potential in every method. It leaves out the frozen core's polarisation at Al. The calculation is scalar-relativistic, with no spin–orbit coupling, and so has no g shift and no orbital term. It has no vibrations either. Nuclear spins, moments and abundances are from EasySpin's table, after Stone (IAEA INDC(NDS)-0658 and 0650).", "lab_check": "For nuclei other than transition-metal guests' own, the method passed its check against 73 measured couplings of 45 centres: HSE06's median error in a coupling's size was 7%, with 65 within 30%. DD-PBE0's was 7%, r²SCAN's 10% and PBEsol's 19%. HSE06's median error in 16 measured quadrupole couplings' sizes was 8%, and 58 of 71 centres had the point group of their source's model. Signs weren't checked, and many of the measured values were read from abstracts or from others' tables. Another 8 measured centres have no finished calculation.", "known_error": "In tests in HSE06 on a few centres, the largest coupling of the atom with the most spin changed by up to 7% in a cell twice as large (5 centres, in SiC, AlN, Si₃N₄ and HfO₂), by up to 3% with a higher cutoff and finer grids (9 centres), and by under 1% when relaxed further (10). In the first two of those tests, weaker couplings changed by up to 11% and 6%. All of those were at the Γ point. For five more centres in smaller cells of InGaZnO₄, In₂O₃ and ZnO, three of them at a mean-value point, the higher cutoff and finer grids changed none by over 4%. In narrower gaps the spin reaches further, and the errors are larger: for Se⁺ in Si, in PBEsol, 512 sites on a mesh changed the nearest Si's coupling by about 20%, and a weaker one by over a factor of two. Each PAW file was tested on a few small radicals or free ions, against all-electron X2C in PySCF in the same functional, with the coupling's operator by our own code. Each isotope below has VASP's error in a for the worst test with s-like spin, and for the worst with pure p or d spin, whose a comes from polarisation alone, where there was such a test. Those errors are percentages of the all-electron HSE06 value, and a positive one lies on the side away from zero. With p or d spin, much of r²SCAN's and PBEsol's difference from HSE06 in a is this error in the core's treatment, so b and the atoms' spins compare the functionals more fairly. The field gradients weren't tested in that way. Quadrupole couplings of B, Zn, Ga, Ge and In may be somewhat off. Searching 61 defects again, with three times the random moves, found a lower state at 7 of their 183 stable charges (4%).", "definitions": "Couplings are for H = S·A·I, with the state's whole spin S, and include the sign of the isotope's magnetic moment. The isotropic part a is the contact term. The axial part b is half of the dipolar principal value of largest size, so an axial tensor has a + 2b along its axis and a − b across it. At g = 2, 28.0 MHz splits a line by 1 mT. Vzz is the electric field gradient's principal value of largest size, and η is |Vxx − Vyy|/|Vzz|. In the methods other than HSE06, b and Vzz are from the principal values whose axes lie nearest to HSE06's. An atom's spin is the net spin, in electrons, of all the space that is nearer to it than to any other atom, so a vacancy's is shared among its neighbours. The parts by angular momentum are those within its PAW sphere, which misses much of a diffuse orbital and can take in some of a neighbour's. Places are in Å from the defect's middle. They and the axes are in the Cartesian frame of the primitive cell below. A small v is a vacancy.", "notes": ["The quadrupole coupling of Al may be somewhat too small, through its PAW file."], "structure_in_HSE06": {"in_words": "One C lies 0.82 Å from a 6-fold site of Al, with 3 O at 1.29 to 1.30 Å. One F lies on a 4-fold site of O, with 3 Al at 1.86 to 2.17 Å. Those two atoms are 2.74 Å apart.", "atoms_as_element_x_y_z_spin": ["C -0.41 0.69 1.11 0.00", "F 0.41 -0.69 -1.11 0.00", "O 0.88 0.68 1.14 0.00", "O -1.07 1.80 1.12 0.01", "O -1.06 -0.43 1.09 0.01", "Al 2.03 -0.76 -0.20 0.00", "Al -0.44 -2.13 -1.95 0.00", "Al -0.42 0.82 -2.44 -0.01", "O -1.12 -0.76 -3.17 0.02", "O 1.04 -2.07 -3.21 0.00", "O -2.01 0.66 -1.24 0.76"]}, "spin_on_all_atoms_by_element": {"HSE06": {"Al": -0.02, "C": 0.0, "F": 0.0, "O": 1.02}, "DD-PBE0": {"Al": -0.02, "C": 0.0, "F": 0.0, "O": 1.02}, "r²SCAN": {"Al": -0.02, "C": 0.0, "F": 0.0, "O": 1.02}, "PBEsol": {"Al": -0.01, "C": 0.0, "F": 0.0, "O": 1.01}}, "isotopes": {"¹⁹F": {"I": "1/2", "γ/2π_MHz/T": 40.078, "natural_abundance_percent": 100.0, "tests_on_radicals": {"with s-like spin": {"all_electron_a_in_HSE06_MHz": 999, "VASP's_error_percent": {"HSE06": -1, "r²SCAN": 7, "PBEsol": 0}}, "with pure p spin": {"all_electron_a_in_HSE06_MHz": 153, "VASP's_error_percent": {"HSE06": 32, "r²SCAN": 205, "PBEsol": 59}}, "VASP's_error_in_b_in_HSE06_percent": 1}}, "¹³C": {"I": "1/2", "γ/2π_MHz/T": 10.708, "natural_abundance_percent": 1.07, "tests_on_radicals": {"with s-like spin": {"all_electron_a_in_HSE06_MHz": 288, "VASP's_error_percent": {"HSE06": 1, "r²SCAN": 9, "PBEsol": 5}}, "with pure p spin": {"all_electron_a_in_HSE06_MHz": 83.2, "VASP's_error_percent": {"HSE06": 5, "r²SCAN": 40, "PBEsol": 19}}, "VASP's_error_in_b_in_HSE06_percent": 3}}, "¹⁷O": {"I": "5/2", "γ/2π_MHz/T": -5.774, "Q_barn": -0.0256, "natural_abundance_percent": 0.038, "tests_on_radicals": {"with s-like spin": {"all_electron_a_in_HSE06_MHz": -275, "VASP's_error_percent": {"HSE06": 3, "r²SCAN": 15, "PBEsol": 6}}, "with pure p spin": {"all_electron_a_in_HSE06_MHz": -58.8, "VASP's_error_percent": {"HSE06": 5, "r²SCAN": 69, "PBEsol": 19}}, "VASP's_error_in_b_in_HSE06_percent": 2}}, "²⁷Al": {"I": "5/2", "γ/2π_MHz/T": 11.103, "Q_barn": 0.1466, "natural_abundance_percent": 100.0, "tests_on_radicals": {"with s-like spin": {"all_electron_a_in_HSE06_MHz": 640, "VASP's_error_percent": {"HSE06": -1, "r²SCAN": -5, "PBEsol": 0}}, "with pure p spin": {"all_electron_a_in_HSE06_MHz": -118, "VASP's_error_percent": {"HSE06": 4, "r²SCAN": 11, "PBEsol": -4}}, "VASP's_error_in_b_in_HSE06_percent": 0}}}, "about_the_shells": "No symmetry was imposed on the runs. The approximate point group has those of the crystal's operations that keep the nearby atoms within 0.07 Å (0.2 Å in a flexible network, if its bonds match), and the main spins and their couplings within 15%, in HSE06 or on a mesh if one was run. Spins and tensors are averaged over it, since the supercell and its k-point often have less symmetry than the defect. Where they split like nuclei by more than that, the group found is too low. A shell is the nuclei of one element that lie about as far from the defect's middle and whose principal values match within about 5% of the largest, by symmetry or by chance. Its values are their mean, and its place, neighbours and axis are those of one of them. Only the defect's own atoms, those with the most spin and the most strongly coupled are given, and none that lies nearly as close to the defect's image in the next cell. The values are for one frozen structure, whose spin can be gathered on fewer atoms than ESR finds. A real centre that hops or tunnels between like distortions shows their average, and one on another of the host's sites may differ.", "approximate_point_group": "C1", "shells": [{"nucleus": "¹⁹F", "count": 1, "role": "the defect's own", "place_Å": "0.41 -0.69 -1.11", "from_the_nearest_atom_with_the_most_spin_Å": 2.78, "neighbours": "2 Al at 1.86 to 1.87 Å", "spin_on_each_atom": {"HSE06": -0.001, "DD-PBE0": -0.001, "r²SCAN": -0.001, "PBEsol": 0.0}, "isotropic_a_MHz": {"HSE06": -4.68, "DD-PBE0": -4.26, "r²SCAN": -7.34, "PBEsol": -7.82}, "core's_part_of_a_in_HSE06_MHz": 0.0, "axial_b_MHz": {"HSE06": 2.77, "DD-PBE0": 2.84, "r²SCAN": 2.16, "PBEsol": 1.74}, "principal_values_in_HSE06_MHz": [-7.58, -7.32, 0.85], "axis_of_b_in_HSE06": "0.93 -0.37 0.02"}, {"nucleus": "¹³C", "count": 1, "role": "the defect's own", "place_Å": "-0.41 0.69 1.11", "from_the_nearest_atom_with_the_most_spin_Å": 2.85, "neighbours": "3 O at 1.29 to 1.30 Å", "spin_on_each_atom": {"HSE06": 0.001, "DD-PBE0": 0.001, "r²SCAN": 0.0, "PBEsol": 0.0}, "isotropic_a_MHz": {"HSE06": -0.07, "DD-PBE0": -0.06, "r²SCAN": 0.03, "PBEsol": -0.28}, "core's_part_of_a_in_HSE06_MHz": -0.1, "axial_b_MHz": {"HSE06": 0.81, "DD-PBE0": 0.85, "r²SCAN": 0.74, "PBEsol": 0.6}, "principal_values_in_HSE06_MHz": [1.55, -0.91, -0.86], "axis_of_b_in_HSE06": "0.54 -0.03 0.84"}, {"nucleus": "¹⁷O", "count": 1, "role": "the one with the most spin in HSE06", "place_Å": "-2.01 0.66 -1.24", "neighbours": "3 Al at 1.88 to 2.00 Å", "spin_on_each_atom": {"HSE06": 0.757, "DD-PBE0": 0.802, "r²SCAN": 0.668, "PBEsol": 0.552}, "spin_in_its_sphere_in_HSE06": {"s": 0.012, "p": 0.623}, "isotropic_a_MHz": {"HSE06": -52.5, "DD-PBE0": -59.6, "r²SCAN": -88.6, "PBEsol": -25.5}, "core's_part_of_a_in_HSE06_MHz": 99.5, "axial_b_MHz": {"HSE06": -118, "DD-PBE0": -125, "r²SCAN": -105, "PBEsol": -85.2}, "principal_values_in_HSE06_MHz": [-289, 65.9, 65.6], "axis_of_b_in_HSE06": "0.48 0.39 0.79", "quadrupole_coupling_eQVzz/h_MHz": {"HSE06": -12.0, "DD-PBE0": -12.9, "r²SCAN": -10.1, "PBEsol": -7.38}, "η_in_HSE06": 0.22}, {"nucleus": "¹⁷O", "count": 1, "place_Å": "-3.51 0.79 -3.16", "from_the_nearest_atom_with_the_most_spin_Å": 2.43, "neighbours": "4 Al at 1.87 to 2.06 Å", "spin_on_each_atom": {"HSE06": 0.165, "DD-PBE0": 0.14, "r²SCAN": 0.186, "PBEsol": 0.196}, "spin_in_its_sphere_in_HSE06": {"s": 0.004, "p": 0.146}, "isotropic_a_MHz": {"HSE06": -23.6, "DD-PBE0": -25.0, "r²SCAN": -30.2, "PBEsol": -14.1}, "core's_part_of_a_in_HSE06_MHz": 23.8, "axial_b_MHz": {"HSE06": -28.6, "DD-PBE0": -24.8, "r²SCAN": -31.6, "PBEsol": -31.6}, "principal_values_in_HSE06_MHz": [-80.7, 5.05, 4.92], "axis_of_b_in_HSE06": "0.60 -0.16 0.78", "quadrupole_coupling_eQVzz/h_MHz": {"HSE06": 1.13, "DD-PBE0": 0.95, "r²SCAN": 1.26, "PBEsol": 1.26}, "η_in_HSE06": 0.95}, {"nucleus": "²⁷Al", "count": 1, "place_Å": "-2.88 2.17 -1.94", "from_the_nearest_atom_with_the_most_spin_Å": 1.88, "neighbours": "6 O at 1.83 to 2.00 Å", "spin_on_each_atom": {"HSE06": -0.009, "DD-PBE0": -0.009, "r²SCAN": -0.008, "PBEsol": -0.005}, "spin_in_its_sphere_in_HSE06": {"s": -0.003, "p": -0.005, "d": -0.002}, "isotropic_a_MHz": {"HSE06": -25.1, "DD-PBE0": -25.8, "r²SCAN": -22.2, "PBEsol": -18.5}, "axial_b_MHz": {"HSE06": 1.01, "DD-PBE0": 1.11, "r²SCAN": 0.71, "PBEsol": 0.53}, "principal_values_in_HSE06_MHz": [-26.4, -25.9, -23.1], "axis_of_b_in_HSE06": "-0.54 0.70 -0.47", "quadrupole_coupling_eQVzz/h_MHz": {"HSE06": 2.35, "DD-PBE0": 2.32, "r²SCAN": 2.44, "PBEsol": 2.7}, "η_in_HSE06": 0.98}, {"nucleus": "²⁷Al", "count": 1, "place_Å": "-2.89 -0.69 -0.22", "from_the_nearest_atom_with_the_most_spin_Å": 1.9, "neighbours": "5 O at 1.80 to 1.92 Å", "spin_on_each_atom": {"HSE06": -0.004, "DD-PBE0": -0.004, "r²SCAN": -0.004, "PBEsol": -0.002}, "spin_in_its_sphere_in_HSE06": {"s": -0.002, "p": -0.004}, "isotropic_a_MHz": {"HSE06": -17.6, "DD-PBE0": -18.4, "r²SCAN": -17.1, "PBEsol": -14.2}, "axial_b_MHz": {"HSE06": 1.08, "DD-PBE0": 1.11, "r²SCAN": 0.89, "PBEsol": 0.84}, "principal_values_in_HSE06_MHz": [-18.8, -18.6, -15.4], "axis_of_b_in_HSE06": "0.35 0.68 -0.64", "quadrupole_coupling_eQVzz/h_MHz": {"HSE06": -5.57, "DD-PBE0": -5.74, "r²SCAN": -5.06, "PBEsol": -4.77}, "η_in_HSE06": 0.85}, {"nucleus": "¹⁷O", "count": 1, "place_Å": "0.29 1.98 -1.18", "from_the_nearest_atom_with_the_most_spin_Å": 2.65, "neighbours": "3 Al at 1.80 to 1.85 Å", "spin_on_each_atom": {"HSE06": 0.027, "DD-PBE0": 0.022, "r²SCAN": 0.045, "PBEsol": 0.072}, "spin_in_its_sphere_in_HSE06": {"s": 0.001, "p": 0.025}, "isotropic_a_MHz": {"HSE06": -6.3, "DD-PBE0": -6.33, "r²SCAN": -9.21, "PBEsol": -6.75}, "core's_part_of_a_in_HSE06_MHz": 3.94, "axial_b_MHz": {"HSE06": -5.11, "DD-PBE0": -4.35, "r²SCAN": -7.92, "PBEsol": -11.5}, "principal_values_in_HSE06_MHz": [-16.5, -1.24, -1.14], "axis_of_b_in_HSE06": "0.76 0.61 -0.22", "quadrupole_coupling_eQVzz/h_MHz": {"HSE06": 3.81, "DD-PBE0": 3.81, "r²SCAN": 3.59, "PBEsol": 3.27}, "η_in_HSE06": 0.34}, {"nucleus": "²⁷Al", "count": 1, "place_Å": "-0.42 0.82 -2.44", "from_the_nearest_atom_with_the_most_spin_Å": 2.0, "neighbours": "5 O at 1.81 to 2.00 Å", "spin_on_each_atom": {"HSE06": -0.006, "DD-PBE0": -0.006, "r²SCAN": -0.006, "PBEsol": -0.004}, "spin_in_its_sphere_in_HSE06": {"s": -0.001, "p": -0.003, "d": -0.001}, "isotropic_a_MHz": {"HSE06": -12.6, "DD-PBE0": -12.8, "r²SCAN": -12.3, "PBEsol": -11.7}, "axial_b_MHz": {"HSE06": 0.95, "DD-PBE0": 1.01, "r²SCAN": 0.75, "PBEsol": 0.61}, "principal_values_in_HSE06_MHz": [-13.7, -13.4, -10.7], "axis_of_b_in_HSE06": "0.88 -0.02 -0.48", "quadrupole_coupling_eQVzz/h_MHz": {"HSE06": 8.26, "DD-PBE0": 8.35, "r²SCAN": 7.79, "PBEsol": 7.81}, "η_in_HSE06": 0.55}], "agreement_between_methods": {"about": "Each is against HSE06. The overlap is 1 − Σ|s − s′|/Σ(|s| + |s′|) over all atoms, and is 1 where their spins are the same. The counts and the mean are over the shells above that have a principal value of 5 MHz or more in HSE06, and the mean is of the changes' sizes, in the principal value whose axis lies nearest to that of HSE06's largest.", "DD-PBE0": {"overlap_of_the_atoms'_spins": 0.96, "shells_with_the_same_sign_of_a": "7 of 7", "same_strongest_shell": true, "mean_change_in_the_largest_principal_value_percent": 5}, "r²SCAN": {"overlap_of_the_atoms'_spins": 0.91, "shells_with_the_same_sign_of_a": "7 of 7", "same_strongest_shell": true, "mean_change_in_the_largest_principal_value_percent": 17}, "PBEsol": {"overlap_of_the_atoms'_spins": 0.8, "shells_with_the_same_sign_of_a": "7 of 7", "same_strongest_shell": true, "mean_change_in_the_largest_principal_value_percent": 27}}, "host_crystal": {"space_group": "R-3c", "primitive_cell_Å": ["-4.7596 0.0000 0.0000", "2.3798 -4.1219 0.0000", "-2.3798 1.3740 4.3321"], "supercell_matrix": [[-2, -3, -1], [0, 2, -1], [3, 0, -1]], "nearest_image_Å": 12.7}, "run_times": ["a rough start in PBEsol or PBEsol+U, an HSE06 relaxation, and the couplings in HSE06 and then in the three other methods, in VASP (190 atoms): 8,060 s on 16 vCPUs (AMD EPYC)."]}